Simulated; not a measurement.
{"formula": "BaRhPdAl5", "space_group": "Imm2", "property": "Bader charges", "method": {"name": "r²SCAN, with Bader's analysis of the density", "program": "our DFT code", "known_error": "In our tests on over 100 crystals, our DFT code's and VASP's mean charges of an element differed by 0.01 e in the median, and by about 0.3 e at most, in perchlorates, where our DFT code's match a calculation with all the electrons."}, "notes": ["Sites are numbered by element in the order of the structure's list, and are given only where an element's atoms differ by 0.05 e or more.", "A Bader charge is not an oxidation state: in a salt it's usually smaller, and in an alloy it also counts how the atoms share the space.", "Our own script averages the atoms' charges, and gives any maximum of the density on a bond between two like atoms of a non-metal or metalloid to those atoms.", "Electrons between the atoms, as in an electride, count as an atom's unless the density has a maximum there."], "values": {"mean_charges_e": {"Ba": 1.18, "Rh": -3.92, "Pd": -3.39, "Al": 1.23}, "charges_of_unlike_sites_e": {"Al1": 1.4, "Al2": 1.25, "Al3": 1.12}, "mean_basin_volumes_Å3": {"Ba": 25.9, "Rh": 36.1, "Pd": 34.0, "Al": 12.5}}, "structure": {"cell": {"a": 4.194, "b": 7.326, "c": 10.31}, "sites": [["Ba", "2a", 0, 0, 0], ["Rh", "2b", 0, 0.5, 0.2267], ["Pd", "2b", 0, 0.5, 0.7689], ["Al", "2b", 0, 0.5, 0.9997], ["Al", "4d", 0, 0.1836, 0.6657], ["Al", "4d", 0, 0.1902, 0.3343]], "relaxed_in": "r²SCAN", "starting_structure": "a calculated one from the Open Quantum Materials Database"}, "ground_state": {"method": "r²SCAN", "program": "our DFT code", "energy_above_hull_meV_per_atom": 23, "magnetic_order": "none"}, "run_times": {"this_property": ["Our DFT code, r²SCAN single point with Bader charges (8 atoms, 576 k-points): 27 s on 4 vCPUs (AMD EPYC)."]}}